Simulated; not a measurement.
{"material": "A free film of monoclinic (P2₁/c) HfO2 with (100) faces, 12 layers of cations thick, at its crystal's own lattice, bare", "series": ["A free film of HfO2 with faces that come from the fluorite cube's {100}, 12 layers of cations thick, at its crystal's own lattice, bare. What changes is the phase and its face.", "A free film of monoclinic (P2₁/c) HfO2 with (100) faces, at its crystal's own lattice, bare. What changes is the thickness.", "A free film of a compound in the phase monoclinic (P2₁/c) with (100) faces, 12 layers of cations thick, at its crystal's own lattice, bare. What changes is the compound."], "method": "Plane-wave PAW DFT in VASP 6.6.1, with static nuclei and a 600 eV cutoff, on a neutral periodic film of Hf24O48 with 14 Å of vacuum and a dipole correction. It was cut from the crystal's r²SCAN+rVV10 structure (indexed on a cell of 5.087, 5.183 and 5.249 Å at 90.0°, 99.3° and 90.0°), with a face of 5.183 × 5.249 Å at 90.0°. Energies are on a 2×2 k-mesh that is shifted off Γ. Levels are on a 2×2 one with Γ, which can miss a band's edge, and so are HSE06's energies, as differences from r²SCAN+rVV10's. One-shot HSE06 is HSE06's energy and levels on r²SCAN+rVV10's orbitals, without self-consistency. There is no vibrational energy, substrate or electrode. The learned potential PET-MAD, with an electrostatic term of ours, relaxed 414 arrangements of a face on 2 cuts of the crystal, with the inside held, and then 34 whole films. It also relaxed 4 starts made from the forms that like films take at another thickness or strain, in a smaller cell or in a like compound. With steps from PET-MAD, r²SCAN+rVV10 relaxed 3 structures, and this is the lowest that keeps the phase. The others ended +0.12 and +0.25 eV from it. No larger cell was searched, and no other phase unless this film or a like one fell into it. Every atom was free, with no symmetry. The other functionals' values are single points on that structure and on its crystal's. By our own marks, a film keeps its phase if at most a twentieth of its middle layers' bonds break, as few are new, and as vectors they lie within 0.42 Å of the crystal's on average. A bond that moves by over 1.2 Å counts as broken.", "known_errors": ["r²SCAN+rVV10's bare surface energies, as means over Wulff shapes, against 17 measured on oxides, nearly all by calorimetry on powders: 28% off on average (our mark is 25%), and 7 are too large in size; the changes between them are 79% off (mark 50%), and 37 of 49 go the right way. This missed our marks. The measurements disagree too: monoclinic ZrO2 has 3.45 J/m² by its heat of solution (Radha et al., 2009), and 1.93 by that of adsorbing water (Drazin and Castro, 2015).", "r²SCAN+rVV10's shifts of the outer atoms, against 18 from diffraction on TiO2, Al2O3, MgO and ZnO: 64% off on average (our mark is 40%), and 12 are too large in size; 16 of 18 have the right sign. This missed our marks.", "The crystals' ionisation energies in HSE06, one-shot or self-consistent, against 9 from photoemission on oxides and GaN: 7% off on average (our mark is 10%), and 3 are too large in size; the changes between them are 71% off (mark 50%), and 24 of 27 go the right way. This missed our marks.", "A search with twice the effort, from another seed, found a lower form, by over 0.02 J/m², in 0 of 40 bare films that keep their phase. The largest gain was 0.00 J/m², or 0% of their mean surface energy.", "The records give the forms so found, but a film with no such start may have missed as much.", "In PBEsol, Quantum ESPRESSO's energies for each area differ from VASP's by 1.1% on average, in 82 of our bare films.", "On average over the 348 of our bare HfO2 films that had both, one-shot HSE06 differs from self-consistent HSE06 by 0.3% in the energy for each area, +0.05 eV (+0.6%) in the ionisation energy and +0.13 eV (+2.5%) in the gap.", "Another code, our DFT code, with its own PAW files, puts the polar, antipolar and tetragonal crystals' r²SCAN+rVV10 energies over the monoclinic's within 2.1 meV per cation of VASP's, and within 3.5%."], "thickness_at_the_crystal's_density_nm": 3.01, "r²SCAN+rVV10_phase": "Of the 68 bonds that its middle has as cut, it has broken 0, and it has made 0 new. As vectors they lie 0.00 Å from the crystal's. The coordination there is 6.8. So it keeps its phase.", "energies": {"about": "The film's energy over that of its crystal, for the area of its two faces, so it's their mean.", "surface_energy_J_per_m2": {"r²SCAN+rVV10": 2.201, "r²SCAN": 1.963, "PBEsol": 1.814, "LDA": 2.034, "one-shot HSE06": 1.825, "spread_as_percent_of_the_main_value": 18}, "the_compound's_usual_phase": "monoclinic (P2₁/c)", "the_film's_energy_over_that_phase's_crystal_meV_per_cation": {"r²SCAN+rVV10": 311.5, "r²SCAN": 277.8, "PBEsol": 256.7, "LDA": 287.8, "one-shot HSE06": 258.2}}, "r²SCAN+rVV10_stress": {"about": "The film's stress beyond its crystal's, as the mean of its two faces. It's positive where a face would shrink, and x is along the cell's first axis.", "surface_stress_N_per_m": {"xx": 0.79, "yy": -0.29, "xy": 0.0}}, "levels_eV": {"the_top's_vacuum_over_the_bottom's": {"r²SCAN+rVV10": 0.0, "r²SCAN": 0.0, "PBEsol": 0.0, "LDA": 0.0}, "about_the_edges": "Against the vacuum beside each face. The film's own edges are its last filled and first empty levels, wherever in the film they lie. The crystal's edges are those of the bulk, placed by the mean potential at the middle layers' cations, so they leave out surface states and confinement.", "the_film's_own_edges": {"r²SCAN+rVV10": {"top": {"ionisation_energy": 7.56, "electron_affinity": 3.36}, "bottom": {"ionisation_energy": 7.56, "electron_affinity": 3.36}, "gap": 4.2}, "one-shot HSE06": {"top": {"ionisation_energy": 8.3, "electron_affinity": 2.9}, "bottom": {"ionisation_energy": 8.29, "electron_affinity": 2.9}, "gap": 5.39}}, "the_crystal's_edges": {"r²SCAN+rVV10": {"top": {"ionisation_energy": 7.91, "electron_affinity": 3.36}, "bottom": {"ionisation_energy": 7.91, "electron_affinity": 3.36}, "gap": 4.55}, "one-shot HSE06": {"top": {"ionisation_energy": 8.65, "electron_affinity": 2.9}, "bottom": {"ionisation_energy": 8.65, "electron_affinity": 2.89}, "gap": 5.76}}}, "r²SCAN+rVV10_structure": {"about": "Coordinations are Hoppe's effective ones, with their weighted bond lengths. An anion's charge is Bader's, with its hydrogens'. A face's anions are those down to 1.2 Å under its outer layer of cations.", "space_group_within_0.05_A": "P2_1/c", "its_cut_leaves_two_like_faces": true, "the_crystal": {"coordination": 6.8, "bond_A": 2.125, "bader_charge_e": 2.65, "anions": ["4 O on 3 cations at 2.08 Å, -1.30 e", "4 O on 4 cations at 2.19 Å, -1.35 e"]}, "layers_of_cations_from_the_top": {"coordination": [5.3, 6.7, 6.8, 6.8, 6.8, 6.8, 6.8, 6.8, 6.8, 6.8, 6.7, 5.3], "bond_A": [2.074, 2.121, 2.126, 2.125, 2.125, 2.125, 2.125, 2.125, 2.125, 2.126, 2.121, 2.074], "bader_charge_e": [2.57, 2.64, 2.65, 2.65, 2.65, 2.65, 2.65, 2.65, 2.65, 2.65, 2.64, 2.57]}, "spacings_between_them_A": [2.189, 2.786, 2.237, 2.782, 2.239, 2.781, 2.239, 2.782, 2.237, 2.786, 2.189], "their_changes_from_the_crystal's_percent": [-2.2, 0.2, -0.1, 0.0, 0.0, 0.0, 0.0, 0.0, -0.1, 0.2, -2.2], "each_face's_anions_and_any_foreign_ones_inside": {"top": ["2 O on 2 cations at 1.97 Å, -1.22 e", "2 O on 4 cations at 2.23 Å, -1.38 e"], "bottom": ["2 O on 2 cations at 1.97 Å, -1.22 e", "2 O on 4 cations at 2.23 Å, -1.38 e"]}, "cell_A": [[5.183, 0.0, 0.0], [0.0, 5.249, 0.0], [0.0, 0.0, 43.3]], "fractional_positions": {"O": "0.8252 0.5803 0.8381; 0.6757 0.0804 0.8381; 0.2640 0.5259 0.7973; 0.2369 0.0259 0.7973; 0.7442 0.4971 0.7815; 0.7567 0.9971 0.7815; 0.1586 0.4175 0.7405; 0.3421 0.9176 0.7405; 0.6561 0.2662 0.7231; 0.8448 0.7663 0.7231; 0.2408 0.1797 0.6801; 0.2599 0.6797 0.6801; 0.7420 0.6585 0.6676; 0.7587 0.1585 0.6676; 0.1575 0.5720 0.6246; 0.3430 0.0720 0.6246; 0.6575 0.4224 0.6073; 0.8432 0.9225 0.6073; 0.2415 0.3354 0.5642; 0.2592 0.8354 0.5642; 0.7415 0.8147 0.5518; 0.7591 0.3147 0.5517; 0.1573 0.7275 0.5087; 0.3432 0.2276 0.5087; 0.6574 0.5783 0.4913; 0.8433 0.0783 0.4913; 0.2414 0.4909 0.4482; 0.2591 0.9909 0.4482; 0.7414 0.9703 0.4358; 0.7590 0.4703 0.4358; 0.1573 0.8833 0.3927; 0.3431 0.3833 0.3927; 0.6575 0.7340 0.3754; 0.8431 0.2341 0.3754; 0.2418 0.6475 0.3324; 0.2586 0.1475 0.3324; 0.7406 0.1266 0.3199; 0.7597 0.6266 0.3199; 0.1556 0.0401 0.2769; 0.3446 0.5402 0.2768; 0.6583 0.8893 0.2595; 0.8421 0.3894 0.2594; 0.2440 0.8097 0.2185; 0.2564 0.3096 0.2185; 0.7638 0.7811 0.2027; 0.7365 0.2811 0.2027; 0.3252 0.7261 0.1619; 0.1752 0.2262 0.1619", "Hf": "0.5698 0.7742 0.8146; 0.9311 0.2742 0.8146; 0.4511 0.2553 0.7641; 0.0497 0.7553 0.7640; 0.9567 0.4266 0.6997; 0.5441 0.9266 0.6997; 0.4582 0.4119 0.6481; 0.0425 0.9119 0.6481; 0.9587 0.5824 0.5838; 0.5419 0.0824 0.5838; 0.4588 0.5678 0.5321; 0.0418 0.0678 0.5321; 0.9588 0.7380 0.4679; 0.5418 0.2380 0.4679; 0.4586 0.7234 0.4162; 0.0418 0.2234 0.4162; 0.5423 0.3941 0.3519; 0.9581 0.8941 0.3519; 0.4565 0.8797 0.3003; 0.0439 0.3797 0.3003; 0.9508 0.0514 0.2359; 0.5495 0.5514 0.2359; 0.0695 0.5325 0.1854; 0.4308 0.0326 0.1854"}}, "run_times": ["a crystal's r²SCAN+rVV10 relaxation in VASP, with steps from PET-MAD (12 atoms): 473 s on 16 vCPUs (AMD EPYC).", "a search of the faces with the learned potential PET-MAD, 3 runs (72 atoms): 105 to 385 s each on 16 vCPUs (Intel Xeon).", "a film's r²SCAN+rVV10 relaxation in VASP, with steps from PET-MAD, 5 runs (72 atoms): 557 to 2,339 s each on 32 vCPUs (AMD EPYC, Intel Xeon).", "relaxations with the learned potential PET-MAD, 2 runs (72 atoms): 24 to 36 s each on 8 vCPUs (AMD EPYC, Intel Xeon).", "a film's single points in VASP, in r²SCAN+rVV10, r²SCAN, PBEsol and the LDA, with Bader's charges by critic2 (72 atoms): 1,305 s on 32 vCPUs (AMD EPYC).", "a film's one-shot HSE06 single point in VASP, after one in r²SCAN+rVV10 (72 atoms): 997 s on 16 vCPUs (AMD EPYC).", "a crystal's single points in VASP, in r²SCAN+rVV10, r²SCAN, PBEsol and the LDA, with Bader's charges by critic2 (12 atoms): 158 s on 8 vCPUs (AMD EPYC).", "a crystal's one-shot HSE06 single point in VASP, after one in r²SCAN+rVV10, 2 runs (12 atoms): 101 to 135 s each on 8 vCPUs (AMD EPYC).", "a crystal's single points in VASP, in r²SCAN+rVV10, r²SCAN, PBEsol and the LDA, with Bader's charges by critic2 (12 atoms): 176 s on 16 vCPUs (AMD EPYC)."]}